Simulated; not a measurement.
{"formula": "KVO2F2", "space_group": "P2_1/m", "property": "band gap", "method": {"name": "HSE06, without phonons or spin–orbit coupling, but for the values that name the coupling", "program": "dft", "known_error": "In our tests on 25 oxides of early transition metals to which it gave 2 to 4 eV, HSE06 missed the measured gap, mostly an edge of absorption, by 0.4 eV on average, and was usually too wide."}, "notes": ["HSE06's band edges were sought on its k-mesh, at points where the ground state's bands lie at or near their edges, and where its own levels pointed to a narrower gap. So a place that symmetry doesn't fix is usually taken from those bands, and is only rough.", "Coordinates of k are in the reciprocal axes of the conventional cell."], "structure": {"cell": {"a": 6.717, "b": 3.549, "c": 7.78, "beta": 106.15}, "sites": [["K", "2e", 0.1102, 0.25, 0.2573], ["V", "2e", 0.3683, 0.25, 0.8183], ["O", "2e", 0.207, 0.25, 0.6238], ["O", "2e", 0.5895, 0.25, 0.1207], ["F", "2e", 0.1591, 0.25, 0.9365], ["F", "2e", 0.6107, 0.25, 0.7512]], "relaxed_in": "r²SCAN", "starting_structure": "a calculated one, made by putting other elements into a structure from the Materials Project or the Crystallography Open Database and relaxing it with the learned potential PET-OMat"}, "values": {"band_gap_eV": 3.54, "gap_type": "indirect", "valence_top_at": "near k = (0, 0.31, 0.48)", "conduction_bottom_at": "zone-boundary point k = (0.5, 0, 0)", "least_direct_gap_eV": 3.88, "least_direct_gap_at": "zone-boundary point k = (0.5, 0, −0.5)", "band_gap_with_spin_orbit_eV": 3.54}, "ground_state": {"method": "r²SCAN", "program": "dft", "energy_above_hull_meV_per_atom": 21, "band_gap_eV": 2.36, "magnetic_order": "none"}, "notes_on_the_results": {"notes": ["Spin–orbit coupling doesn't change the gap in r²SCAN on this structure, and so is taken not to change HSE06's.", "The remaining notes are on the crystal's structure and ground state.", "The crystal lies 21 meV per atom above another structure of this formula, one from our own calculations in space group P2_1."]}, "run_times": {"this_property": ["HSE06 single point with band energies (12 atoms, 48 k-points, bands at 7 k-points): 18 s on 16 vCPUs (Intel Xeon).", "r²SCAN+SOC single point with band energies (12 atoms, 48 k-points, with a search for the band edges over many further k-points): 14 s on 16 vCPUs (Intel Xeon).", "Together these used 8.5 vCPU-minutes.", "Of these, the runs added for a study of the band edges with spin–orbit coupling (methods run: r²SCAN+SOC) used 3.7 vCPU-minutes.", "A calculation may also rest on runs that weren't added for it."]}}